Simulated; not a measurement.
{"formula": "V6AuSb", "space_group": "Pm-3", "property": "magnetic ordering temperature, exchange couplings and magnons", "method": {"name": "r²SCAN linear response, with a classical Monte Carlo", "program": "The DFT code and UppASD 6.0.2"}, "notes": ["The spins are turned slightly, with all the electrons free to relax, and the energy is mapped on E = −Σ J e·e over pairs of unit vectors, so a positive J favours parallel spins.", "The response is on a k-mesh of 686 points, with 92 empty bands and a smearing of 0.1 eV.", "The model leaves out anisotropy, which can hold a collinear order against a small gain.", "The Curie–Weiss temperature is much rougher than an ordering temperature, and can have the wrong sign where couplings compete.", "A coupling's neighbours are the number of such pairs that an atom of its first site has, on average.", "The values leave out spin–orbit coupling.", "The remaining notes are on the crystal's structure and ground state.", "r²SCAN can give a metal moments that are too large, or that the real one lacks, and can choose the wrong order."], "caution": "Some of these results are doubtful; see the notes after them.", "values": {"neel_temperature_K": null, "mean_field_temperature_K": null, "curie_weiss_temperature_K": -1410, "model_keeps_the_order": false, "magnon_bandwidth_meV": null, "mean_spins_with_what_they_induce_μB": {"V": 1.61}, "chief_couplings": [{"pair": "V–V", "distance_Å": 2.45, "neighbours": 1, "spins": "opposed", "J_meV": -63.7}, {"pair": "V–V", "distance_Å": 2.5, "neighbours": 1, "spins": "opposed", "J_meV": -108.1}, {"pair": "V–V", "distance_Å": 3.03, "neighbours": 8, "spins": "half opposed", "J_meV": {"from": -44.3, "to": -13.6}}, {"pair": "V–V", "distance_Å": 4.61, "neighbours": 6, "spins": "67% opposed", "J_meV": -5.2}, {"pair": "V–V", "distance_Å": 4.61, "neighbours": 2, "spins": "parallel", "J_meV": -2.2}, {"pair": "V–V", "distance_Å": 4.64, "neighbours": 8, "spins": "half opposed", "J_meV": {"from": -3.2, "to": 1.0}}, {"pair": "V–V", "distance_Å": 4.95, "neighbours": 2, "spins": "parallel", "J_meV": 9.3}, {"pair": "V–V", "distance_Å": 4.95, "neighbours": 4, "spins": "parallel", "J_meV": -1.9}]}, "structure": {"cell": {"a": 4.949}, "sites": [["V", "6f", 0.247, 0, 0.5], ["Au", "1a", 0, 0, 0], ["Sb", "1b", 0.5, 0.5, 0.5]], "relaxed_in": "r²SCAN", "starting_structure": "a calculated one from the Open Quantum Materials Database"}, "ground_state": {"method": "r²SCAN", "program": "dft", "energy_above_hull_meV_per_atom": 22, "magnetic_order": "antiferromagnetic"}, "notes_on_the_results": {"notes": ["With all its spins parallel, the crystal lies 45 meV per spin above this order in r²SCAN, which is far less than in the model. So its spins don't follow the model, and none of these values can be relied on.", "In this calculation it is a metal.", "All of one atom's couplings add up to: V +250 meV. In such a sum each counts as positive where it favours this order. The model fades them out between 7 and 14 Å, and each sum is of the faded ones, though the chief couplings are given whole. Pairs that the crystal's symmetry relates have different couplings in this order, which no Heisenberg model on a rigid lattice would give. One cause may be that the order strains the cell, so that the pairs' lengths differ from those listed by up to 0.07 Å. The couplings are therefore averaged for all but the magnons, and then add up to: V +190 meV. In the model, parallel spins lie 277 meV per spin above this order, with the structure held.", "Cooled in UppASD, the model ends in another collinear order, 4.0 meV per spin below this order. That gain is 4.1% of the cooled state's energy. In that state the V–V pairs at 3.03 Å that are opposed in this order have a mean cosine of 0.00, and the V–V pairs at 3.03 Å that are parallel in this order have a mean cosine of 0.00.", "In a classical Monte Carlo (UppASD) the cooled state orders at 179 K, against 764 K in mean field. Since that state isn't the collinear order that was calculated, neither of its temperatures is given as a value. Couplings from small turns may not hold so far from the calculated order, so they suggest only that turning some spins would lower it.", "The remaining notes are on the crystal's structure and ground state.", "In its magnetic order, a distortion strains the crystal by up to 1.0% and shifts atoms by up to 0.04 Å, which is averaged out in the structure that is given."]}, "run_times": {"this_property": ["r²SCAN single point (8 atoms, 128 k-points, spin-polarised, light settings): 18 s on 4 vCPUs (Intel Xeon).", "r²SCAN single point with exchange couplings (8 atoms, 686 k-points, spin-polarised): 18 min on 16 vCPUs (AMD EPYC).", "UppASD, classical Heisenberg Monte Carlo temperature scan with the model's ground state and spin waves (6 spins and 1,710 couplings per cell, supercells of some thousands of spins): 45 s on 16 vCPUs (AMD EPYC).", "Together these used 5.1 vCPU-hours."]}}